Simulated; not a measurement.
{"formula": "LaPO4", "space_group": "P2_1/c", "property": "the elastic constants, and the bulk, shear and Young's moduli", "method": {"name": "small strains, starting from the crystal as relaxed in optB86b-vdW", "program": "VASP 6.6.1", "run_in": "optB86b-vdW", "as_run": ["VASP strained the relaxed crystal, in optB86b-vdW."], "in_general": "The cell is strained slightly along each independent direction, its atoms are relaxed, and the elastic constants are read from the stresses, in the ground state's own method and magnetic order. The moduli are Hill's means for a dense polycrystal at 0 K. They say how a perfect crystal gives at first, and nothing of when it yields or breaks. Our DFT code, VASP or ABINIT gives the forces and stresses, and our own scripts fit the constants to them. Outside our DFT code they also relax the atoms, and they correct VASP's stress for its cutoff."}, "notes": ["VASP strained the relaxed crystal, in optB86b-vdW."], "structure": {"cell": {"a": 6.504, "b": 7.086, "c": 8.292, "beta": 126.52}, "sites": [["La", "4e", 0.1799, 0.1598, 0.2816], ["P", "4e", 0.3096, 0.664, 0.196], ["O", "4e", 0.1174, 0.6676, 0.6193], ["O", "4e", 0.1963, 0.5069, 0.2517], ["O", "4e", 0.3307, 0.608, 0.0253], ["O", "4e", 0.4137, 0.2148, 0.1269]], "relaxed_in": "optB86b-vdW", "starting_structure": "a measured one from the Crystallography Open Database"}, "values": {"bulk_modulus_in_GPa": 114, "shear_modulus_in_GPa": 53, "Young's_modulus_in_GPa": 137}, "notes_on_the_results": {"notes": ["Elastic constants in GPa (atoms relaxed under strains of about 1%, x along a and y in the plane of a and b): C₁₁ = 247, C₁₂ = 70.6, C₁₃ = 68.3, C₂₂ = 207, C₂₃ = 67.7, C₃₃ = 184, C₄₄ = 46.3, C₅₅ = 42.9, C₆₆ = 45.7, C₁₅ = −2.2, C₂₅ = −16.5, C₃₅ = −16.1, C₄₆ = −12.7.", "A polycrystal, by Hill's mean: bulk modulus 114 GPa, shear modulus 52.8 GPa, Young's modulus 137 GPa, Poisson's ratio 0.30."]}, "run_times": {"this_calculation": ["The learned potential PET-OMat, finite-difference Hessian to precondition DFT's relaxation, 9 runs (24 atoms): 9 to 18 s each on 4 vCPUs, summing to 1.8 min.", "VASP, optB86b-vdW relaxation in a fixed cell for the elastic constants, 9 runs (24 atoms, 60 k-points): from 4.8 min (2 steps) to 20 min (3 steps) on 32 vCPUs, summing to 99 min.", "Together these used 53 vCPU-hours."]}}